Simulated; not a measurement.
{"formula": "PuPd6Au", "space_group": "P4/mmm", "property": "electric field gradients and quadrupole couplings", "method": {"name": "r²SCAN", "program": "our DFT code", "known_error": "These runs use our DFT code's usual PAW data, as the ground state did."}, "notes": ["The gradients are for atoms at rest. Vzz is the tensor's principal value of largest size. A coupling is the size of eQVzz/h, for the isotope's tabulated quadrupole moment Q (Stone, IAEA, INDC(NDS)-0833, 2021). A site's number counts its element's sites in the structure's order.", "Spin–orbit coupling is left out, which can move the gradients at and beside Pu and Au. In our tests it moved some heavy elements' by next to nothing, and Bi's in Bi₂Se₃ by over half.", "The gradients are those of the magnetic state, whose order, uneven filling of the orbitals or slight distortion can give a site a gradient or an asymmetry that the structure's symmetry forbids. Where it makes a site's atoms differ, the largest is given. An NQR line leaves out the hyperfine field of that order, which would split it.", "The remaining notes are on the crystal's structure and ground state.", "A partly filled 5f shell has several states in r²SCAN, and a calculation can end in one that is up to 0.1 eV per atom above the lowest, with another gap and another ranking of the magnetic orders. In our tests, r²SCAN's volumes for metals with moments on plutonium ran from 6% too small to 10% too large.", "The ground state's moments on plutonium are the spins alone, without the orbital moments that spin–orbit coupling brings. The real moments on plutonium, and their order, may be quite different, and in many such metals they vanish.", "DFT can miss strong correlation in the 5f bands of plutonium, so the real states at the Fermi level may be quite different.", "r²SCAN can give a metal moments that are too large, or that the real one lacks, and can choose the wrong order."], "caution": "Some of these results are doubtful; see the notes after them.", "values": {"sites": {"Pu": {"Vzz_1e21_V_per_m2": null}, "Pd1": {"Vzz_1e21_V_per_m2": 16.1, "asymmetry": 0.05, "isotope": "105Pd", "quadrupole_coupling_size_MHz": 258, "highest_NQR_line_MHz": 77.2}, "Pd2": {"Vzz_1e21_V_per_m2": -6.44, "asymmetry": 0.24, "isotope": "105Pd", "quadrupole_coupling_size_MHz": 103, "highest_NQR_line_MHz": 30.5}, "Au": {"Vzz_1e21_V_per_m2": 1.13, "asymmetry": 0.0, "Vzz_axis": "along c", "isotope": "197Au", "quadrupole_coupling_size_MHz": 14.9, "highest_NQR_line_MHz": 7.46}}}, "structure": {"cell": {"a": 5.672, "c": 4.088}, "sites": [["Pu", "1a", 0, 0, 0], ["Pd", "2f", 0, 0.5, 0], ["Pd", "4k", 0.2507, 0.2507, 0.5], ["Au", "1c", 0.5, 0.5, 0]], "relaxed_in": "r²SCAN", "starting_structure": "a calculated one from the Alexandria database"}, "ground_state": {"method": "r²SCAN", "program": "our DFT code", "energy_above_hull_meV_per_atom": 0, "magnetic_order": "antiferromagnetic"}, "notes_on_the_results": {"notes": ["In 10²¹ V/m², Vzz comes out as −8.24 (asymmetry 0.00) at Pu. That isn't given as a value, since the f shell may be partly filled, and this calculation can't be relied on for which of its orbitals are filled.", "At Au, a coarser mesh of k-points changes the gradient by 8%.", "By Löwdin's projections in our DFT code, Au's d orbitals hold 9.70 electrons, and dxy + dx²−y² − (dxz + dyz)/2 − dz² is −0.04, with z along the axis of Vzz. These counts move charge from anions to cations, so they compare only between sites with like neighbours, and to about 0.03 electron. A positive imbalance makes Vzz more positive, but uneven p orbitals, which aren't counted, often outweigh it.", "The gradient at Pd1 and Pd2 is what is left of large parts that cancel. In our repeats of gradients over 0.3 × 10²¹ V/m² that passed our other checks, our DFT code's and VASP's sizes differed by over a quarter at 3 of 36 sites of Pd.", "The gradient at Au is less sure than the known error says. Those of linear gold(I) were 11 to 38% too small, and those of square-planar gold(III) up to 1.9 mm/s off, most of all where the measured one is near zero.", "At Pd1 and Pd2, a coarser mesh of k-points may change the gradient by up to a quarter, or by 0.04 × 10²¹ V/m² where it is small."]}, "run_times": {"this_property": ["Our DFT code, r²SCAN single point with electric field gradients (16 atoms, 704 k-points, spin-polarised): 10 min on 4 vCPUs (Intel Xeon).", "Our DFT code, r²SCAN single point with electric field gradients on a coarser k-mesh as a check (16 atoms, 350 k-points, spin-polarised): 4.6 min on 4 vCPUs (Intel Xeon).", "Our DFT code, r²SCAN single point (16 atoms, 324 k-points, spin-polarised): 24 s on 16 vCPUs (AMD EPYC).", "Together these used 65 vCPU-minutes."]}}